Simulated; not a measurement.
{"formula": "AsO2", "space_group": "Pc", "property": "effective masses", "method": {"name": "r²SCAN+rVV10 without spin–orbit coupling or phonons, as the bare bands' conductivity masses, averaged over each edge's carriers at 300 K", "program": "The DFT code and BoltzTraP2 26.3.1", "known_error": "In our tests against HSE06 with spin–orbit coupling, r²SCAN's mean masses were 8% off for the electrons of 12 semiconductors and 13% off for the holes of nine, which were mostly too light."}, "notes": ["A carrier's mass is the harmonic mean over directions.", "The distance to the next band is the least at one k-point, among the states within 0.1 eV of the edge.", "Coordinates of k are in the reciprocal axes of the conventional cell.", "The remaining notes are on the crystal's structure and ground state.", "The gap in r²SCAN+rVV10 is typically 20 to 30% too narrow, by our tests."], "structure": {"cell": {"a": 4.765, "b": 4.883, "c": 8.23, "beta": 119.64}, "sites": [["As", "2a", 0, 0.0832, 0], ["As", "2a", 0.4096, 0.3477, 0.4203], ["O", "2a", 0.0105, 0.3016, 0.8523], ["O", "2a", 0.066, 0.2445, 0.2018], ["O", "2a", 0.2512, 0.1987, 0.5599], ["O", "2a", 0.6165, 0.0284, 0.4163]], "relaxed_in": "r²SCAN+rVV10", "starting_structure": "a calculated one from the Alexandria database"}, "values": {"electron_mass_mₑ": 1.4, "electron_masses_by_direction_mₑ": {"at 9° from the normal to the ab plane": 1.0, "along b": 1.3, "at 9° from a": 2.0}, "electron_mass_within_layers_mₑ": 1.4, "electron_density_of_states_mass_mₑ": 2.1, "effective_density_of_conduction_states_at_300_K_per_cm3": 7.7e+19, "conduction_bottom_at": "near k = (0.5, 0.22, 0)", "distance_to_the_next_conduction_band_eV": 0.38, "hole_mass_mₑ": 2.0, "hole_masses_by_direction_mₑ": {"along b": 1.3, "along a": 1.6, "normal to the ab plane": 8.5}, "hole_mass_within_layers_mₑ": 2.8, "hole_density_of_states_mass_mₑ": 2.9, "effective_density_of_valence_states_at_300_K_per_cm3": 1.2e+20, "valence_top_at": "zone-boundary point k = (0, 0.5, 0)", "distance_to_the_next_valence_band_eV": 0.0}, "ground_state": {"method": "r²SCAN+rVV10", "program": "dft", "energy_above_hull_meV_per_atom": 50, "magnetic_order": "none"}, "notes_on_the_results": {"notes": ["The remaining notes are on the crystal's structure and ground state.", "The crystal lies 50 meV per atom above another structure of this formula, a measured one (COD 9007637) in space group Pnma."]}, "run_times": {"this_property": ["r²SCAN+rVV10 single point with band energies, 5 runs (12 atoms, 60 k-points): from 8 s (bands at 100 k-points) to 20 s (bands at 320 k-points) on 16 vCPUs (AMD EPYC), summing to 76 s.", "BoltzTraP2, band interpolation and Boltzmann transport (12 atoms, 4 bands, 598 irreducible k-points): 10 s on 4 vCPUs (AMD EPYC).", "Together these used 21 vCPU-minutes."]}}